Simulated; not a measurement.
{"formula": "KAgB2Cl8", "space_group": "R-3", "property": "band gap", "method": {"name": "HSE06, without phonons or spin–orbit coupling, but for the values that name the coupling", "program": "dft"}, "notes": ["Coordinates of k are in the reciprocal axes of the conventional cell."], "structure": {"cell": {"a": 6.037, "c": 26.548}, "sites": [["K", "3a", 0, 0, 0], ["Ag", "3b", 0, 0, 0.5], ["B", "6c", 0, 0, 0.2521], ["Cl", "6c", 0, 0, 0.3218], ["Cl", "18f", 0.0205, 0.302, 0.7708]], "relaxed_in": "r²SCAN", "starting_structure": "a calculated one from the Alexandria database"}, "values": {"band_gap_eV": 5.67, "gap_type": "indirect", "valence_top_at": "zone-boundary point k = (0.5, 0, 0.5)", "conduction_bottom_at": "Γ", "least_direct_gap_eV": 5.9, "least_direct_gap_at": "zone-boundary point k = (0, 0.5, 1)", "band_gap_with_spin_orbit_eV": 5.65}, "ground_state": {"method": "r²SCAN", "program": "dft", "energy_above_hull_meV_per_atom": 17, "band_gap_eV": 4.64, "magnetic_order": "none"}, "notes_on_the_results": {"notes": ["The gap with spin–orbit coupling is HSE06's, less the 0.02 eV that the coupling takes from the gap in r²SCAN on this structure."], "on_the_method": {"known_error": "In our tests on ten ionic halides to which it gave 4 to 6 eV, HSE06 was 1.1 to 2.6 eV narrower than the measured band gap."}}, "run_times": {"this_property": ["HSE06 single point with band energies (12 atoms, 25 k-points, bands at 5 k-points): 20 s on 16 vCPUs (Intel Xeon).", "r²SCAN+SOC single point with band energies (12 atoms, 32 k-points, with a search for the band edges over many further k-points): 10 s on 16 vCPUs (Intel Xeon).", "Together these used 8.0 vCPU-minutes.", "Of these, the runs added for a study of the band edges with spin–orbit coupling (methods run: r²SCAN+SOC) used 2.7 vCPU-minutes.", "A calculation may also rest on runs that weren't added for it."]}}